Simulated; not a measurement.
{"formula": "Ag2CdGeTe2Se2", "space_group": "C2", "property": "point defect", "of": {"defect": "interstitial H"}, "method": {"name": "r²SCAN+rVV10 supercell at one k-point, searched from several starting structures in PBEsol, corrected for its size, and set against HSE06's band edges", "program": "VASP 6.6.1, with our DFT code for the band edges and the permittivity, and pydefect 0.10.1 for the correction", "known_error": "Hydrogen's levels were 0.07 eV from measured ones on average in eight semiconductors; formation energies were 0.5 eV off for Schottky and Frenkel pairs, nearly all in halides, and a like calculation of neutral oxygen vacancies was 0.8 eV off."}, "notes": ["Charges from +1 to −1 were calculated, in a supercell of 48 atoms whose images lie 11.5 Å apart. There, at one mean-value k-point, away from Γ, VASP relaxed twelve defect structures with PBEsol, and then, with r²SCAN+rVV10, the best at each charge that the defect held. A relaxation stops, often at its first step in the second functional, once it is predicted to gain under 4 meV more in the first or 8 meV in the second, and that gain is counted. One that runs out of steps may have up to 50 meV left. The size correction (after Kumagai and Oba) uses a static permittivity of 11.1 to 12.1 by axis, from our DFT code's perturbation theory with r²SCAN. That functional gives this crystal a direct gap of only 0.35 eV, so the permittivity is a rough one, from a coarse k-mesh that avoids the points of high symmetry.", "H₂ is taken as no richer than at 1000 K and 1 bar, and all else is at 0 K.", "The remaining notes are on the crystal's structure and ground state.", "The ground state's two gaps alone don't show whether spin–orbit coupling has inverted the bands.", "r²SCAN+rVV10 puts Cu's and Ag's filled d levels too high, so such a compound's gap is typically 0.6 to 1.1 eV too narrow, and can close.", "With spin–orbit coupling a gap in r²SCAN+rVV10 is usually too narrow, unless the bands are inverted, so it needn't be nearer the real one than the gap without."], "caution": "Some of these results are doubtful; see the notes after them.", "values": {"host_band_gap_eV": 0.8, "stable_charges": [1, -1], "transition_levels": [{"charges": "+1/-1", "above_valence_band_eV": 0.68, "below_conduction_band_eV": 0.11}], "formation_energy_with_fermi_level_at_valence_band_top_eV": {"+1": 0.92, "-1": 2.29}, "formation_energy_with_fermi_level_in_mid_gap_eV": 1.32, "growth_for_these_energies": {"favours_the_defect": "most", "chemical_potentials_from_elements_at_0_K_eV": {"H": -0.71}, "in_equilibrium_with": ["H₂ gas at 1000 K and 1 bar"]}}, "structure": {"cell": {"a": 13.625, "b": 6.096, "c": 6.067, "beta": 115.02}, "sites": [["Ag", "4c", 0.2481, 0, 0.2837], ["Cd", "2a", 0, 0.5347, 0], ["Ge", "2b", 0, 0.0522, 0.5], ["Te", "4c", 0.1307, 0.7986, 0.8459], ["Se", "4c", 0.114, 0.2608, 0.3693]], "relaxed_in": "r²SCAN+rVV10", "starting_structure": "a calculated one from the Open Quantum Materials Database"}, "ground_state": {"method": "r²SCAN+rVV10", "program": "our DFT code", "energy_above_hull_meV_per_atom": 34, "magnetic_order": "none"}, "notes_on_the_results": {"notes": ["Aligned by the mean electrostatic potential, HSE06's valence-band top lies 0.31 eV below r²SCAN+rVV10's, and its conduction-band bottom 0.18 eV above r²SCAN+rVV10's, whose gap is 0.31 eV with the supercell's settings. These values leave out spin–orbit coupling, which narrows the ground state's gap by 0.11 eV. Unless it is said below, a deep level stays put while those edges move, so its depth changes by that edge's shift.", "The level (+1/−1) takes more than one electron at once (negative U), and there the charge 0 lies 0.10 eV higher by a hydrogen-like estimate.", "At a charge of +1, it has 1 Se at 1.53 Å. At a charge of −1, it has 1 Ge at 1.56 Å, and one Ge atom has moved 1.1 Å towards it.", "The level (+1/−1) lies so near the conduction-band bottom that the charge −1 may not be stable. Only its likeliest places were calculated, so a lower one may have been missed. Only the nearest neighbours are listed, so longer bonds may be left out."]}, "run_times": {"this_property": ["Our DFT code, r²SCAN single point, 2 runs (8 atoms): 8 s (48 k-points) and 28 s (180 k-points) on 4 vCPUs (Intel Xeon 6975P-C).", "Our DFT code, r²SCAN single point with band energies, 2 runs (8 atoms, 96 k-points): 15 s (bands at 5 k-points) and 68 s (bands at 185 k-points) on 4 vCPUs (Intel Xeon 6975P-C).", "Our DFT code, HSE06 single point with band energies (8 atoms, 75 k-points, bands at 2 k-points): 2.5 min on 16 vCPUs (AMD EPYC).", "Our DFT code, HSE06 single point (8 atoms, 75 k-points): 2.0 min on 16 vCPUs (AMD EPYC).", "Our DFT code, r²SCAN single point with band energies (8 atoms, 75 k-points, bands at 4 k-points): 16 s on 4 vCPUs (AMD EPYC).", "Our DFT code, r²SCAN DFPT permittivity and Born charges with their ground state (8 atoms, 32 k-points): 2.2 min on 16 vCPUs (AMD EPYC).", "Our DFT code, r²SCAN DFPT Γ-point phonons with their ground state (8 atoms, 32 k-points): 26 s on 16 vCPUs (AMD EPYC).", "pydefect, finite-size charge corrections, 12 runs: 2 to 3 s each on 4 vCPUs (AMD EPYC), summing to 26 s.", "Its runs, timed or not, include those on the perfect crystal, and any on an element, but not those behind its hull of competing phases."]}}